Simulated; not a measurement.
{"formula": "Nb2O5", "space_group": "P2_12_12_1", "property": "band gap under pressure", "method": {"name": "r²SCAN, from cells of slightly less and more volume with the shape and atoms relaxed, at 0 K", "program": "dft", "known_error": "In our tests of r²SCAN on nine mostly stiff crystals without moments, the gap's dE/d ln V was on average 1.0 eV from the measured one and its dE/dP 7 meV per GPa, though a soft crystal's error per GPa can be many times that."}, "notes": ["The remaining notes are on the crystal's structure and ground state.", "In a wide-gap oxide of Ti, V, Nb, Ta, Mo or W, the gap in r²SCAN is typically 0 to 15% below the measured edge of absorption, by our tests."], "caution": "The crystal's structure or ground state is in some doubt; see the notes after the results.", "values": {"gap_slope_with_pressure_meV_per_GPa": 73.8, "gap_slope_with_log_volume_eV": -4.0, "least_direct_gap_slope_with_log_volume_eV": -4.34, "hydrostatic_bulk_modulus_GPa": 54.3}, "structure": {"cell": {"a": 5.068, "b": 7.406, "c": 10.91}, "sites": [["Nb", "4a", 0.0796, 0.052, 0.2429], ["Nb", "4a", 0.1646, 0.5891, 0.9549], ["O", "4a", 0.0141, -0.0144, 0.4144], ["O", "4a", 0.0583, 0.3087, 0.5464], ["O", "4a", 0.1034, 0.0108, 0.6849], ["O", "4a", 0.1373, 0.6142, 0.3907], ["O", "4a", 0.1161, 0.3027, 0.2927]], "relaxed_in": "r²SCAN", "starting_structure": "a calculated one from the Materials Project"}, "ground_state": {"method": "r²SCAN", "program": "dft", "energy_above_hull_meV_per_atom": 66, "band_gap_eV": 3.56, "magnetic_order": "none"}, "notes_on_the_results": {"notes": ["With 2% less and more volume (steps of 0.02 in ln V), and the shape and atoms relaxed, the pressure changes by +1.06 and −1.11 GPa, which is a bulk modulus of 54.3 GPa. Each 1% of volume changes a by 0.50%, b by 0.24% and c by 0.26%.", "The r²SCAN gap changes by +79 meV when squeezed and by −81 meV when stretched, so dE/d ln V is −4.00 eV and dE/dP is 73.8 meV per GPa.", "The least direct gap changes by +82 meV when squeezed and by −92 meV when stretched, so its dE/d ln V is −4.34 eV and its dE/dP is 79.9 meV per GPa.", "The remaining notes are on the crystal's structure and ground state.", "The crystal's relaxation moved far from the starting structure.", "The crystal lies 66 meV per atom above another structure of this formula, a measured one (COD 1528678) in space group C2/c."]}, "run_times": {"this_property": ["r²SCAN relaxation in a fixed cell, 8 runs (28 atoms, 108 k-points): from 19 s (1 step) to 64 s (7 steps) on 16 vCPUs (AMD EPYC), summing to 5.9 min.", "r²SCAN single point with band energies, 3 runs (28 atoms, 45 k-points, bands at 31 k-points): 14 to 20 s each on 16 vCPUs (AMD EPYC), summing to 50 s.", "Together these used 1.8 vCPU-hours."]}}